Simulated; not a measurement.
{"formula": "TlFeNpO6", "space_group": "P-31c", "property": "relaxed structure and formation energy", "method": {"name": "r²SCAN+U (U = 2.5 eV on Fe and 1 eV on Np)", "program": "dft", "known_error": "On 18 oxides and halides of Np and Pu in our tests, each left out of the fit of its elements' energies, it missed measured formation enthalpies by 0.04 eV per atom on average, but, partly against estimated enthalpies, it put some halides 0.05 to 0.27 too low."}, "notes": ["A learned potential took the relaxation's first steps, and DFT finished it. No distortion of lower symmetry was looked for, except any that an order of spins or orbitals brings, so the crystal may be unstable against one.", "The values with spin–orbit coupling rest on a further run, with no atom moved and the spins started along c. All the others leave it out.", "The hull is built from a list of measured and predicted phases of these elements, in the same method. Most of those were relaxed by a learned potential and then loosely by DFT, which in a few left the potential's cell as it was.", "The energies of the metals with a U, and of O₂, F₂ and Cl₂, each have a shift that is fitted to measured formation enthalpies.", "The formation energy is relative to hcp Tl, Fe's fitted energy, Np's fitted energy and O₂'s fitted energy.", "Our list of phases has no other structure of this formula, so none was compared.", "The moments on neptunium are the spins alone, without the orbital moment, which opposes the spin and is usually as large or larger. The real moments on neptunium, and their order, may be quite different, or they may vanish.", "Neptunium has no stable isotope, so this crystal is radioactive.", "Its gap is called direct or indirect in the zone of the magnetic cell, which is twice as large as the crystal's primitive cell and folds its bands.", "The formation energy isn't corrected for spin–orbit coupling.", "In our tests on oxides, the gap in r²SCAN with a U missed measured ones by 0.5 eV on average, and was about as often too wide as too narrow.", "With spin–orbit coupling a gap in r²SCAN+U is usually too narrow, so it needn't be nearer the real one than the gap without.", "r²SCAN+U can choose the wrong magnetic order, or give one to a crystal that really has none."], "caution": "Some of these results are doubtful; see the notes after them.", "structure": {"cell": {"a": 5.36, "c": 9.463}, "sites": [["Tl", "2b", 0, 0, 0], ["Fe", "2c", "1/3", "2/3", 0.25], ["Np", "2d", "2/3", "1/3", 0.25], ["O", "12i", 0.0051, 0.3554, 0.1358]], "relaxed_in": "r²SCAN+U (U = 2.5 eV on Fe and 1 eV on Np)", "before_relaxation": {"source": "a calculated one from the Alexandria database", "space_group": "P-31c", "cell": {"a": 5.408, "c": 9.637}, "sites": [["Tl", "2b", 0, 0, 0], ["Fe", "2c", "1/3", "2/3", 0.25], ["Np", "2d", "2/3", "1/3", 0.25], ["O", "12i", 0.0036, 0.3564, 0.1371]]}}, "values": {"formation_energy_eV_per_atom": -1.926, "energy_above_hull_meV_per_atom": 54, "band_gap_eV": 1.62, "gap_is_direct": false, "least_direct_gap_eV": 1.64, "density_g_per_cm3": 8.37, "volume_Å3_per_atom": 13.08, "magnetic_order": "antiferromagnetic", "kind_of_order_is_decided_in_this_method": false, "net_moment_μB_per_formula_unit": 0.0, "band_gap_with_spin_orbit_eV": 1.47, "dimensions_of_bonding": 3, "is_polar": false, "nearest_neighbours_Å": {"Fe–O": 2.03, "Np–O": 2.06, "Tl–O": 2.29}, "neighbours": {"Tl": "6 O at 2.29 Å [TlO₆ octahedron]", "Fe": "6 O at 2.03 Å [FeO₆ octahedron, angles 83 to 94°]", "Np": "6 O at 2.06 Å [NpO₆ octahedron, angles 81 to 95°]", "O": "1 Fe at 2.03 Å, 1 Np at 2.06 Å and 1 Tl at 2.29 Å"}, "shortest_distances_of_other_pairs_Å": {"Fe–Np": 3.09, "Tl–Fe": 3.9, "Tl–Np": 3.9}, "lowest_mixture_of_other_formulas": [{"formula": "NpO3", "space_group": "I4/mcm", "share_of_atoms": 0.444, "formation_energy_eV_per_atom": -2.846, "structure_is_by_analogy": true}, {"formula": "Fe2O3", "space_group": "R-3c", "share_of_atoms": 0.278, "formation_energy_eV_per_atom": -1.703, "structure_is_from": "the Materials Project"}, {"formula": "Tl2O3", "space_group": "Ia-3", "share_of_atoms": 0.278, "formation_energy_eV_per_atom": -0.872, "structure_is_from": "the Materials Project"}], "energy_above_that_mixture_meV_per_atom": 54}, "notes_on_the_results": {"notes": ["Through its 6 O, Tl shares corners with 6 Fe and 6 Np. Through its 6 O, Fe shares edges with 3 Np, and corners with 6 Tl. Through its 6 O, Np shares edges with 3 Fe, and corners with 6 Tl.", "The magnetic order is undecided, since the lowest states are too close to rank with confidence.", "In its magnetic order, a distortion strains the crystal by up to 0.9% and shifts atoms by up to 0.05 Å, which is averaged out in the structure that is given. Before that averaging, Np has 6 O (2 at 2.04, 2 at 2.05 and 2 at 2.10 Å); Fe has 6 O (2 at 2.01, 2 at 2.03 and 2 at 2.04 Å).", "Occupations of the d and f shells' natural orbitals, out of 1 for each spin, with U = 2.5 eV on Fe and 1 eV on Np: Fe, majority 1.00, 0.99 × 4 and minority 0.26 × 2, 0.10 × 2, 0.09; Np, majority 1.00, 0.39, 0.37, 0.33, 0.15, 0.13, 0.12 and minority 0.29, 0.27, 0.23, 0.13 × 2, 0.12, 0.01. These 5f orbitals are found without spin–orbit coupling, which would mix them, so the real states are combinations of them.", "The electrons with a U may settle in several states, and this is the lowest that a search found in this cell.", "Its band edges weren't searched for again with spin–orbit coupling, so its gap with that may be too wide."]}, "run_times": {"relaxation_and_ground_state": ["The learned potential PET-OMat, first guess at the structure, which DFT may not use (18 atoms): 8 s on 4 vCPUs (Intel Xeon).", "r²SCAN+U single point, 13 runs: from 15 s (18 atoms, 48 k-points, light settings) to 94 s (18 atoms, 48 k-points, spin-polarised) on 4 vCPUs (Intel Xeon), summing to 11 min.", "r²SCAN+U single point, 13 runs (spin-polarised): from 15 s (36 atoms, 32 k-points, light settings) to 2.0 min (36 atoms, 96 k-points) on 16 vCPUs, summing to 7.9 min.", "r²SCAN+U search for the lowest filling of the orbitals, 4 runs (spin-polarised, light settings): from 38 s (36 atoms, 6 k-points) to 15 min (18 atoms, 12 k-points) on 4 vCPUs (Intel Xeon), summing to 22 min.", "r²SCAN+U relaxation, 4 runs (spin-polarised): from 54 s (18 atoms, 48 k-points, 6 steps) to 16 min (36 atoms, 96 k-points, 12 steps) on 16 vCPUs (Intel Xeon), summing to 20 min.", "r²SCAN+U single point with band energies, 3 runs (36 atoms, spin-polarised): from 17 s (16 k-points, bands at 11 k-points) to 96 s (96 k-points, bands at 46 k-points) on 16 vCPUs, summing to 3.1 min.", "r²SCAN+U+SOC single point with band energies (36 atoms, 16 k-points, bands at 11 k-points): 6.7 min on 16 vCPUs (Intel Xeon).", "Together these used 12 vCPU-hours."]}}